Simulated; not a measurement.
{"formula": "Pb2IF3", "space_group": "Cmcm", "property": "electric field gradients and quadrupole couplings", "method": {"name": "r²SCAN", "program": "dft", "known_error": "In our tests on 74 crystals, 83 quadrupole couplings of various elements lay typically 10% from the measured ones, and within 25% four times in five, though small ones can be far off."}, "notes": ["The gradients are for atoms at rest. Vzz is the tensor's principal value of largest size. A coupling is the size of eQVzz/h, for the isotope's tabulated quadrupole moment Q (Stone, IAEA, INDC(NDS)-0833, 2021). A site's number counts its element's sites in the structure's order.", "Spin–orbit coupling is left out, which can move the gradients at and beside Pb and I. In our tests it moved some heavy elements' by next to nothing, and Bi's in Bi₂Se₃ by over half.", "We haven't compared a gradient at Pb with measurement, so the known error doesn't cover it.", "The remaining notes are on the crystal's structure and ground state.", "Without spin–orbit coupling, the gap in r²SCAN of a halide of Tl or Pb is typically about 10% too narrow.", "With spin–orbit coupling a gap in r²SCAN is usually too narrow, so it needn't be nearer the real one than the gap without."], "values": {"sites": {"Pb": {"Vzz_1e21_V_per_m2": -23.6, "asymmetry": 0.09}, "I": {"Vzz_1e21_V_per_m2": -5.31, "asymmetry": 0.03, "Vzz_axis": "along b", "isotope": "127I", "quadrupole_coupling_size_MHz": 88.4, "highest_NQR_line_MHz": 26.5}, "F1": {"Vzz_1e21_V_per_m2": 8.36, "asymmetry": 0.64}, "F2": {"Vzz_1e21_V_per_m2": -5.79, "asymmetry": 0.19}}}, "structure": {"cell": {"a": 4.41, "b": 14.537, "c": 9.222}, "sites": [["Pb", "8f", 0, 0.1403, 0.0316], ["I", "4c", 0, 0.4916, 0.25], ["F", "4c", 0, 0.2054, 0.25], ["F", "8f", 0, 0.2937, 0.5382]], "relaxed_in": "r²SCAN", "starting_structure": "a calculated one from the Alexandria database"}, "ground_state": {"method": "r²SCAN", "program": "dft", "energy_above_hull_meV_per_atom": 40, "magnetic_order": "none"}, "notes_on_the_results": {"notes": ["By Löwdin's projections, I's p orbital along the axis of Vzz holds 1.83 electrons, and the two across it 1.81 each on average. These counts move charge from anions to cations, so they compare only between sites with like neighbours, and to about 0.03 electron. In our tests an imbalance of under 0.2 electron followed the gradient poorly."]}, "run_times": {"this_property": ["r²SCAN single point with electric field gradients (12 atoms, 144 k-points): 18 s on 4 vCPUs (Intel Xeon).", "r²SCAN single point (12 atoms, 144 k-points): 33 s on 4 vCPUs (Intel Xeon).", "Together these used 3.4 vCPU-minutes."]}}